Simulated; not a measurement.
{"formula": "BiNiF5", "space_group": "C2/c", "property": "magnetic ground state among collinear orders", "method": {"name": "r²SCAN+U (U = 2.4 eV on Ni)", "program": "dft", "known_error": "On oxides and halides with a U in our tests, it told rightly whether a magnet has a net moment or is an antiferromagnet in 158 of 184, missed measured ordered moments by 0.3 μB on average, and gave an order to 10 of 11 that really have none. Its competing phases and elements may have used one too. Put on one zero, their energies agreed within 0.13 meV per atom in nine of ten, but about one magnetic run in fifty ended in another state."}, "notes": ["The moments are spins alone, and a site's is that within a sphere whose radius is about 0.4 of its atom's shortest bond.", "The values with spin–orbit coupling rest on a further run, with no atom moved and the spins started along c. All the others leave it out.", "In our tests on five chlorides and bromides, the gap in r²SCAN with a U was up to 1.5 eV too narrow. We have tested no fluoride, whose gap may be several eV too narrow.", "With spin–orbit coupling a gap in r²SCAN+U is usually too narrow, so it needn't be nearer the real one than the gap without."], "caution": "Some of these results are doubtful; see the notes after them.", "values": {"magnetic_order": "antiferromagnetic", "kind_of_order_is_decided_in_this_method": true, "net_moment_μB_per_formula_unit": 0.0, "site_moments_μB": {"Ni": [1.74, -1.74]}, "with_spin_orbit": {"sizes_of_spin_moments_μB": {"Ni": 1.74}}, "without_it_on_the_same_k_points": {"sizes_of_spin_moments_μB": {"Ni": 1.74}}, "list_of_orders": [{"order": "the ground state's order (spins opposed in all of the Ni–Ni pairs at 3.86 Å, half at 5.66 Å and none at 6.64 Å)", "energy_meV_per_magnetic_atom": -11.5}, {"order": "spins opposed in all of the Ni–Ni pairs at 3.86 Å, half at 5.66 Å and all at 6.64 Å", "energy_meV_per_magnetic_atom": -10.5}, {"order": "spins opposed in half of the Ni–Ni pairs at 3.86 Å, half at 5.66 Å and all at 6.64 Å", "energy_meV_per_magnetic_atom": -6.4}, {"order": "spins opposed in half of the Ni–Ni pairs at 3.86 Å, 3/4 at 5.66 Å and none at 6.64 Å", "energy_meV_per_magnetic_atom": -5.8}, {"order": "parallel spins", "energy_meV_per_magnetic_atom": 0}]}, "structure": {"cell": {"a": 9.163, "b": 6.643, "c": 7.724, "beta": 114.98}, "sites": [["Bi", "4e", 0, 0.445, 0.25], ["Ni", "4a", 0, 0, 0], ["F", "4e", 0, 0.0877, 0.25], ["F", "8f", 0.0054, 0.3037, 0.9617], ["F", "8f", 0.236, 0.0125, 0.6205]], "relaxed_in": "r²SCAN+U (U = 2.4 eV on Ni)", "starting_structure": "a calculated one from the Alexandria database"}, "ground_state": {"method": "r²SCAN+U", "program": "dft", "energy_above_hull_meV_per_atom": 68}, "notes_on_the_results": {"notes": ["By their coarse meshes of k-points, the list's energies can be several meV off.", "Spins are opposed in all of the Ni–Ni pairs at 3.86 Å. The spins form alternating (001) layers, 3.5 Å apart. The pairs that F bridges at over 140° are Ni–F–Ni at 3.86 Å (146°), all opposed.", "This is the lowest state found from ten collinear starts. The list's distances and energies, per Ni, are from rougher runs with fewer k-points, on the structure relaxed from parallel spins. With the full k-points, and relaxed only where that promised a gain, this state lies 11.5 meV per Ni below parallel spins. Relaxing this order promised next to no gain, so its structure is the one to which the parallel start relaxed. The list leaves out further states, from −5.7 up."]}}